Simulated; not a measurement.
{"formula": "CaCrIrO6", "space_group": "P-31c", "property": "magnetic ordering temperature, exchange couplings and magnons", "method": {"name": "r²SCAN linear response, with a classical Monte Carlo", "program": "The DFT code and UppASD 6.0.2"}, "notes": ["The spins are turned slightly, with all the electrons free to relax, and the energy is mapped on E = −Σ J e·e over pairs of unit vectors, so a positive J favours parallel spins.", "The magnons are from linear spin-wave theory without anisotropy.", "The Curie–Weiss temperature is much rougher than an ordering temperature, and can have the wrong sign where couplings compete.", "A coupling's neighbours are the number of such pairs that an atom of its first site has, on average.", "The values leave out spin–orbit coupling.", "The remaining notes are on the crystal's structure and ground state.", "The magnetic orders were compared without spin–orbit coupling, which is strong on Ir, and can change which is lowest.", "r²SCAN can choose the wrong magnetic order, or give one to a crystal that really has none."], "caution": "Some of these results are doubtful; see the notes after them.", "values": {"neel_temperature_K": 69, "mean_field_temperature_K": 432, "curie_weiss_temperature_K": -551, "model_keeps_the_order": true, "magnon_bandwidth_meV": 183, "fastest_magnon_speed_km_per_s": 56, "slowest_magnon_speed_km_per_s": 5.7, "mean_spins_with_what_they_induce_μB": {"Cr": 1.58, "Ir": 2.2}, "chief_couplings": [{"pair": "Cr–Ir", "distance_Å": 2.93, "neighbours": 2, "spins": "opposed", "J_meV": -73.2}, {"pair": "Cr–Ir", "distance_Å": 2.93, "neighbours": 1, "spins": "parallel", "J_meV": -21.6}, {"pair": "Cr–Ir", "distance_Å": 5.85, "neighbours": 2, "spins": "parallel", "J_meV": 22.3}, {"pair": "Cr–Ir", "distance_Å": 5.85, "neighbours": 1, "spins": "parallel", "J_meV": 1.7}, {"pair": "Cr–Ir", "distance_Å": 7.74, "neighbours": 2, "spins": "opposed", "J_meV": -2.9}, {"pair": "Cr–Ir", "distance_Å": 7.74, "neighbours": 4, "spins": "half opposed", "J_meV": 0.2}, {"pair": "Cr–Cr", "distance_Å": 5.07, "neighbours": 2, "spins": "parallel", "J_meV": -21.5}, {"pair": "Cr–Cr", "distance_Å": 5.07, "neighbours": 4, "spins": "opposed", "J_meV": -2.5}, {"pair": "Ir–Ir", "distance_Å": 5.07, "neighbours": 2, "spins": "parallel", "J_meV": -11.3}, {"pair": "Ir–Ir", "distance_Å": 5.07, "neighbours": 4, "spins": "opposed", "J_meV": 2.6}, {"pair": "Ir–Ir", "distance_Å": 5.77, "neighbours": 2, "spins": "opposed", "J_meV": -1.2}, {"pair": "Ir–Ir", "distance_Å": 5.77, "neighbours": 4, "spins": "half opposed", "J_meV": -0.7}]}, "structure": {"cell": {"a": 5.068, "c": 9.948}, "sites": [["Ca", "2b", 0, 0, 0], ["Cr", "2c", "1/3", "2/3", 0.25], ["Ir", "2d", "2/3", "1/3", 0.25], ["O", "12i", -0.0054, 0.3683, 0.6457]], "relaxed_in": "r²SCAN", "starting_structure": "a calculated one from the Alexandria database"}, "ground_state": {"method": "r²SCAN", "program": "dft", "energy_above_hull_meV_per_atom": 183, "magnetic_order": "antiferromagnetic"}, "notes_on_the_results": {"notes": ["In this calculation it is an insulator, with a gap of 0.19 eV. That is judged on a k-mesh, between whose points so narrow a gap may close. The moment on O (0.24 μB) counts as induced, and not as a spin. Induced moments are by Hirshfeld's partitioning.", "All of one atom's couplings add up to: Cr +131, Ir +142 meV. In such a sum each counts as positive where it favours this order. The model fades them out between 7 and 14 Å, and each sum is of the faded ones, though the chief couplings are given whole. Pairs that the crystal's symmetry relates have different couplings in this order, which no Heisenberg model on a rigid lattice would give. One cause may be that the order strains the cell, so that the pairs' lengths differ from those listed by up to 0.11 Å. The couplings are therefore averaged for all but the magnons, and then add up to: Cr +115, Ir +108 meV. In the model, parallel spins lie 133 meV per spin above this order, with the structure held.", "In the model this order is stable against every small turn, so no spiral, canting or other order lies lower.", "In one direction its order has next to no stiffness, since its layers or chains are hardly coupled or since couplings cancel, and a lone layer or chain of such spins never quite orders. So the Monte Carlo's figure is only an estimate: the temperature at which the order spreads across the finite sample that was simulated, or across one of its layers. Whether and where the real crystal orders would depend on its anisotropy and on quantum fluctuations, which are left out. Couplings that oppose this order cancel 41% of those that favour it. The Monte Carlo's figure is sensitive to errors in that share.", "The response is on a k-mesh of 64 points, with a smearing of 0.05 eV. The DFT code warned that this smearing is too wide for a gap on that mesh, so the couplings may be far from those at 0 K.", "Moments on 4d and 5d elements, here Ir, often shrink when they're turned far, which this model leaves out.", "With the same couplings, quantum spins that all had one S would have mean-field and Curie–Weiss temperatures (S + 1)/S times as large as these classical ones. But the model's moments differ in size, and if the real spins do too, no such factor holds.", "For Cr, Mn, Fe and Ni, r²SCAN's couplings are usually too strong (judging by Alaei et al., arXiv:2504.15764). Classical spins order too low, which partly hides that in the temperature.", "The remaining notes are on the crystal's structure and ground state.", "In its magnetic order, a distortion strains the crystal by up to 1.1% and shifts atoms by up to 0.04 Å, which is averaged out in the structure that is given.", "The ground state's band edges weren't searched for again with spin–orbit coupling, so its gap with that may be too wide.", "Without a U, the gap in r²SCAN of a compound with moments on an open d shell can be several times too narrow."]}, "run_times": {"this_property": ["r²SCAN single point (36 atoms, 45 k-points, spin-polarised, light settings): 12 s on 16 vCPUs (AMD EPYC).", "r²SCAN single point with exchange couplings (36 atoms, 64 k-points, spin-polarised): 3.9 min on 16 vCPUs (Intel Xeon).", "UppASD, classical Heisenberg Monte Carlo temperature scan with the model's ground state and spin waves (8 spins and 796 couplings per cell, supercells of some thousands of spins): 6.0 min on 2 vCPUs (AMD EPYC).", "UppASD, classical Heisenberg Monte Carlo temperature scan with the model's ground state and spin waves, repeated with runs 16 times as long (8 spins and 796 couplings per cell, supercells of some thousands of spins): 34 min on 4 vCPUs (AMD EPYC).", "Together these used 3.6 vCPU-hours."]}}